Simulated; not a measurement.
{"step": "CH3C(CH2)CH2* → CH3C(CH)CH2* + H*", "face": "RuAl(100)", "about": "Part of a network of reactions for the thermal atomic layer deposition of RuAl on itself. The slab was cut from the crystal at rev-vdW-DF2's lattice (a = 2.993 Å), and is 8.8 Å thick, with its lowest 57% of atoms held and Al outermost. In rev-vdW-DF2 it had the lowest surface energy of 8 endings of 5 low-index faces that aren't polar, each in its smallest cell, at chemical potentials midway between those of the film's equilibria with its two neighbouring solids. In rev-vdW-DF2's tests of this slab with Cl, CO and an adatom, a finer k-mesh than the energies' moved an energy of adsorption by up to 0.02 eV (0.9%), a wider cell (where the site was the same) by 0.02 eV (0.9%), and more held layers by 0.02 eV (1.2%), where the percentages are of those energies' mean size.", "method": "Plane-wave PAW DFT in our DFT code. rev-vdW-DF2 made the structures and vibrations, from starts that learned potentials proposed, and r²SCAN+rVV10, optB88-vdW and RPBE are single points on those structures. optB88-vdW is close kin to rev-vdW-DF2, so their agreement shows little, and RPBE has no dispersion, so it binds large fragments too weakly. A star marks what is adsorbed. Each fragment is alone in its cell on a clean face, where a film that grows is crowded and rough. Energies are electronic, with no zero-point energy unless they say so. The slab is Al48Ru36, with its lowest 48 atoms held, in a cell of 1.07 nm² by 27.5 Å, with a dipole correction. Its k-mesh is 2×2 shifted for structures and 3×3 for energies, which are extrapolated from a Gaussian smearing of 0.2 eV. Each energy had a search for lower electronic states. rev-vdW-DF2's also tested for a magnet, and the other methods have spin only where it found one. Wavenumbers are with the slab held still, so by the reduced mass the stretch of a bond to one of its atoms is too low, by up to about half where that atom is much the lighter. Reactants and products are each at their lowest found, and apart, from runs that aren't among those timed here. Atoms count as bonded within 1.22 times the sum of their covalent radii plus 0.1 Å, and hollows of different stacking aren't told apart.", "search": "The learned potential PET-MAD began 18 scans and 40 guesses with the bonds half made, and refined the lowest, which it also tried at 24 other places. Another learned potential climbed from 32 copies of the lowest tops. DFT tried 3 of the lowest paths, and a lower one may exist. Moves between sites and conformers are taken to be faster than the step. One calculator jumped between all these structures, which is the likely cause of any warning on its trajectory's energy.", "known_errors": ["Against 15 barriers of small molecules on Ru, Rh, Ir and NiAl, derived from measurements (three are those of functionals that match molecular beams, one of them RPBE), the mean absolute error was 0.41 eV (46% of the mean size) in rev-vdW-DF2, 0.50 (55%) in r²SCAN+rVV10, 0.35 (39%) in optB88-vdW and 0.16 (18%) in RPBE. On average rev-vdW-DF2 put the 7 from the gas 0.56 eV (77%) too low, the 5 splittings on the surface 0.29 eV (31%) too low and the 3 recombinations 0.28 eV (22%) too high. In rev-vdW-DF2, 29 differences between them of over 0.2 eV (0.87 on average) were 58% off, and 86% had the right sign. So rev-vdW-DF2 missed our pass mark (0.2 eV and 25%, with differences under 50% off and 85% right in sign). RPBE met it. Trends between faces are barely tested. No measured case had a halogen, a precursor or a large ligand, or was on Mo or a silicide.", "A random 162 steps were searched again on PET-MAD alone, about three times as hard and from another seed. In rev-vdW-DF2 its top was over 0.1 eV lower (about 14% of a typical barrier) in 24, and that much higher in 11. Only 10 of the lower ones were converged saddles that lead to the products, and those were at most 0.5 eV lower.", "As a test of the program alone, VASP made r²SCAN+rVV10 single points on the same structures for 1099 steps of smaller fragments without spin. Its barriers differed from our DFT code's by a mean 0.004 eV (0.6% of their mean size), and by at most 0.03."], "outcome": "The top is a saddle that was converged on DFT's forces, with a negative curvature along its mode. DFT relaxations from its two sides gave the structures before and after it. Those could stop at 0.05 eV/Å, so either may be a shelf and no true minimum.", "top_above_the_reactants_eV": {"rev-vdW-DF2": 1.48, "r²SCAN+rVV10": 1.56, "optB88-vdW": 1.52, "RPBE": 1.47, "range": "0.09 eV, 6% of their mean size (0.08 eV without RPBE)"}, "reaction_energy_eV": {"rev-vdW-DF2": 0.72, "r²SCAN+rVV10": 0.96, "optB88-vdW": 0.63, "RPBE": 0.66, "range": "0.33 eV, 44% of their mean size (0.33 eV without RPBE)", "signs": "agree"}, "rates": {"about": "By transition-state theory, at kT/h over the highest in free energy of the top and the two sides, with no tunnelling, diffusion or count of equivalent paths. Where two fragments meet, a constant is per site, and is to be multiplied by both coverages. The adsorbate's atoms vibrate harmonically on a rigid slab, with imaginary modes and those under 50 cm⁻¹ raised to that, which understates the entropy of what is loosely bound.", "°C": [200, 300, 400], "forward": {"rev-vdW-DF2_zero_point_change_to_the_top_eV": -0.19, "rev-vdW-DF2_prefactor_over_the_top_at_300_°C_per_s": "9.0e+12", "log10_rate_constant_per_s": {"rev-vdW-DF2": [-0.9, 1.6, 3.3], "r²SCAN+rVV10": [-1.7, 0.9, 2.7], "optB88-vdW": [-1.4, 1.2, 3.0], "RPBE": [-0.8, 1.7, 3.4], "range": [0.9, 0.8, 0.7], "range_without_RPBE": [0.8, 0.7, 0.6]}}, "backward": {"rev-vdW-DF2_zero_point_change_to_the_top_eV": -0.05, "rev-vdW-DF2_prefactor_over_the_top_at_300_°C_per_s": "1.5e+13", "log10_rate_constant_per_s": {"rev-vdW-DF2": [5.5, 6.9, 7.9], "r²SCAN+rVV10": [7.3, 8.3, 9.1], "optB88-vdW": [4.1, 5.7, 6.9], "RPBE": [5.0, 6.5, 7.5], "range": [3.2, 2.6, 2.2], "range_without_RPBE": [3.2, 2.6, 2.2]}}}, "in_rev-vdW-DF2": {"apart": {"CH3C(CH2)CH2*": "C to 1 Al (×2)", "CH3C(CH)CH2*": "C to 2 Al; C to 1 Al", "H*": "H to 1 Al"}, "along_the_path": {"before": {"eV_against_the_top_on_the_structures_mesh": -1.47, "parting_C5–H6_Å": 1.1, "bonded": "C to 1 Al (×2)"}, "top": {"eV_against_the_top_on_the_structures_mesh": 0.0, "parting_C5–H6_Å": 1.42, "bonded": "C to 1 Al (×2); H to 1 Al"}, "after": {"eV_against_the_top_on_the_structures_mesh": -0.69, "parting_C5–H6_Å": 2.6, "bonded": "C to 1 Al (×2); H to 1 Ru"}}, "at_the_top": {"bonds_to_the_slab_Å": {"C1–Al(s)": [2.1], "C5–Al(s)": [2.04], "H6–Al(s)": [1.92]}, "own_bonds_Å": {"C1–C4": 1.45, "C4–C5": 1.39, "C4–C8": 1.5}, "bader_charge_e": -1.38, "bader_charges_e": {"C1": -0.55, "C4": -0.0, "C5": -0.68, "C8": 0.01}, "work_function_eV": {"clean": 3.36, "with_it": 3.5}, "largest_move_of_a_slab_atom_Å": 0.26, "wavenumbers_cm-1": "1017i 54 107 135 147 213 290 322 445 547 583 626 736 846 894 977 981 1028 1056 1074 1123 1280 1340 1394 1406 1420 1458 2886 2907 2919 2958 2990 3018", "structure_Å": "C1 0.00 0.00 2.31; H2 -0.45 -0.82 2.90; H3 -0.71 0.84 2.25; C4 1.31 0.42 2.78; C5 2.06 1.33 2.03; H6 2.26 0.51 0.89; H7 3.06 1.56 2.44; C8 1.94 -0.36 3.90; H9 1.32 -0.33 4.81; H10 2.95 -0.01 4.14; H11 2.00 -1.43 3.61; Al(s) 0.00 -0.35 0.24; Al(s) 1.66 2.22 0.24"}}, "run_times": ["a search for a fragment's poses with the learned potential PET-MAD (95 atoms): 462 s on 16 vCPUs (AMD EPYC).", "a search for a step's saddles with the learned potential PET-MAD (95 atoms): 885 s on 16 vCPUs (AMD EPYC).", "rev-vdW-DF2 search for a saddle and its ends in our DFT code, with the learned potential PET-MAD choosing the steps, 2 runs (95 atoms): 548 to 999 s each on 16 vCPUs (AMD EPYC).", "rev-vdW-DF2 relaxation of a slab in our DFT code (84 atoms): 28 s on 16 vCPUs (AMD EPYC).", "rev-vdW-DF2 single point on a slab in our DFT code, with a search for lower electronic states, 3 runs (84 to 95 atoms): 16 to 497 s each on 16 vCPUs (AMD EPYC).", "r²SCAN+rVV10 single point on a slab in our DFT code, with a search for lower electronic states, 2 runs (84 to 95 atoms): 105 to 166 s each on 16 vCPUs (AMD EPYC).", "optB88-vdW single point on a slab in our DFT code, with a search for lower electronic states, 2 runs (84 to 95 atoms): 30 to 62 s each on 16 vCPUs (AMD EPYC).", "RPBE single point on a slab in our DFT code, with a search for lower electronic states, 2 runs (84 to 95 atoms): 25 to 44 s each on 16 vCPUs (AMD EPYC).", "searches for saddles and their ends with a learned potential, and not DFT (95 atoms): 20 s on one shared H100.", "rev-vdW-DF2 force constants of an adsorbate by finite differences in our DFT code, 2 runs (95 atoms): 531 to 544 s each on 16 vCPUs (AMD EPYC)."]}